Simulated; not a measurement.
{"formula": "TlMnF4·H2O", "space_group": "C2/c", "property": "effective masses", "method": {"name": "r²SCAN+U without spin–orbit coupling or phonons, as the bare bands' conductivity masses, averaged over each edge's carriers at 300 K", "program": "The DFT code and BoltzTraP2 26.3.1"}, "notes": ["A carrier's mass is the harmonic mean over directions.", "The distance to the next band is the least at one k-point, among the states within 0.1 eV of the edge.", "A density-of-states mass is that of one band with both spins which would hold as many carriers.", "The moments are held in their order, which a real crystal may have lost at 300 K. Another order, even of nearly the same energy, can halve or double a heavy mass.", "Values are capped at 50 mₑ. A heavier mass is only rough, and the interpolation's noise can make it far too light.", "These masses can depend strongly on the U, and with the same U two codes differed by a quarter in one of our tests. Real carriers in such a crystal may hop as small polarons, which are left out.", "Coordinates of k are in the reciprocal axes of the conventional cell.", "The remaining notes are on the crystal's structure and ground state.", "In our tests on five chlorides and bromides, the gap in r²SCAN with a U was up to 1.5 eV too narrow. We have tested no fluoride, whose gap may be several eV too narrow.", "r²SCAN+U can choose the wrong magnetic order, or give one to a crystal that really has none."], "caution": "Some of these results are doubtful; see the notes after them.", "structure": {"cell": {"a": 13.626, "b": 6.6, "c": 10.361, "beta": 102.4}, "sites": [["Tl", "8f", 0.0812, 0.2366, 0.4347], ["Mn", "4c", 0.25, 0.25, 0], ["Mn", "4e", 0, 0.744, 0.25], ["O", "8f", 0.2343, 0.3153, 0.2003], ["H", "8f", 0.1794, 0.4103, 0.2006], ["H", "8f", 0.2059, 0.1205, 0.7468], ["F", "8f", 0.0713, 0.4543, 0.6824], ["F", "8f", 0.0746, 0.0586, 0.6873], ["F", "8f", 0.1052, 0.2453, 0.9384], ["F", "8f", 0.2499, 0.4789, 0.4671]], "relaxed_in": "r²SCAN+U (U = 1.7 eV on Mn)", "starting_structure": "a calculated one from the Materials Project"}, "values": {"electron_mass_mₑ": 3.7, "electron_masses_by_direction_mₑ": {"along b": 2.5, "at 16° from the normal to the bc plane": 3.8, "at 16° from c": 6.9}, "electron_density_of_states_mass_mₑ": 3.2, "effective_density_of_conduction_states_at_300_K_per_cm3": 1.4e+20, "conduction_bottom_at": "near k = (0.33, 0, 0.33)", "distance_to_the_next_conduction_band_of_its_spin_eV": 0.0, "distance_to_the_conduction_bottom_of_the_other_spin_eV": 0.15, "hole_mass_mₑ": 16, "hole_masses_by_direction_mₑ": {"at 4° from a": 8.6, "at 4° from the normal to the ab plane": 16, "along b": "over 50"}, "hole_density_of_states_mass_mₑ": 10, "effective_density_of_valence_states_at_300_K_per_cm3": 8.5e+20, "valence_top_at": "Γ", "distance_to_the_next_valence_band_of_its_spin_eV": 0.0, "distance_to_the_valence_top_of_the_other_spin_eV": 0.48}, "ground_state": {"method": "r²SCAN+U", "program": "dft", "energy_above_hull_meV_per_atom": 0, "magnetic_order": "ferrimagnetic"}, "notes_on_the_results": {"notes": ["Holes, whose edge lies at Γ: 8.57 mₑ at 4° from a, 15.9 at 4° from the normal to the ab plane and 120 along b, with a harmonic mean of 16.0. Their density-of-states mass, that of one band with both spins which would hold as many carriers as all their valleys do, is 10.5 mₑ. At the edge's own wavevector, the next band of its spin lies 0.06 eV lower. Among the states within 0.1 eV of the edge, that vertical distance falls to zero. The other spin's edge lies about 0.48 eV lower.", "The gap of these bands, 1.91 eV, is well under HSE06's, 3.53, but HSE06 can overstate the gaps of such compounds, so either may be the nearer.", "The remaining notes are on the crystal's structure and ground state.", "Its opposed Mn moments are equal, as in an antiferromagnet, and it counts as ferrimagnetic only because no symmetry relates their sites."], "on_the_method": {"known_error": "We have no test on magnets or on bands as narrow as its electrons' and holes', whose masses depend strongly on the functional and the U, and whose real carriers often hop as small polarons."}}, "run_times": {"this_property": ["r²SCAN+U single point with band energies, 7 runs (36 atoms, 108 k-points, spin-polarised): from 36 s (bands at 39 k-points) to 2.3 min (bands at 320 k-points) on 16 vCPUs (AMD EPYC), summing to 9.8 min.", "BoltzTraP2, band interpolation and Boltzmann transport (36 atoms, 7 bands, 539 irreducible k-points): 17 s on 4 vCPUs (AMD EPYC).", "Together these used 2.6 vCPU-hours."]}}